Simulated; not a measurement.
{"formula": "CdGeAsP", "space_group": "Cc", "property": "elastic stiffness", "method": {"name": "r²SCAN, from the stresses under strains of about 1% with the atoms relaxed, at 0 K", "program": "dft", "known_error": "In our tests of r²SCAN on semiconductors and insulators without moments, the bulk modulus was typically 6% from the measured one (167 crystals), and the shear modulus 4%, mostly too high (57)."}, "notes": ["The constants are the independent ones, in Voigt's notation, with x along a and y in the plane of a and b.", "The first three moduli are a polycrystal's, as Hill's means of Reuss's and Voigt's bounds, and they give the sound speeds and the Debye temperature. The hydrostatic bulk modulus is a single crystal's, in the limit of zero pressure. The minimum conductivity is Cahill's estimate of what vibrations alone would carry in the same solid fully disordered, at high temperature, and isn't the crystal's.", "An elastically stable crystal can still have unstable vibrations."], "structure": {"cell": {"a": 8.302, "b": 8.304, "c": 6.871, "beta": 126.49}, "sites": [["Cd", "4a", 0, 0.1343, 0], ["Ge", "4a", 0.0128, 0.3795, 0.5005], ["As", "4a", 0.1481, 0.1378, 0.7493], ["P", "4a", 0.1182, 0.3931, 0.2513]], "relaxed_in": "r²SCAN", "starting_structure": "a calculated one from the Open Quantum Materials Database"}, "values": {"bulk_modulus_GPa": 67.3, "shear_modulus_GPa": 34.8, "young_modulus_GPa": 89.0, "poisson_ratio": 0.28, "elastically_stable": true, "elastic_constants_GPa": {"C11": 120, "C12": 31.8, "C13": 53.2, "C22": 120, "C23": 53.3, "C33": 90.2, "C44": 47.3, "C55": 47.2, "C66": 26.2, "C15": -0.9, "C25": 1.1, "C35": -1.0, "C46": -0.3}, "density_g_per_cm3": 5.07, "hydrostatic_bulk_modulus_GPa": 67.3, "bulk_modulus_bounds_GPa": [67.3, 67.4], "shear_modulus_bounds_GPa": [32.6, 36.9], "universal_anisotropy_index": 0.68, "bulk_over_shear_modulus": 1.94, "young_moduli_along_x_y_z_GPa": [88.9, 88.3, 52.8], "linear_compressibilities_along_x_y_z_per_TPa": [4.59, 4.61, 5.66], "longitudinal_sound_speed_km_per_s": 4.73, "transverse_sound_speed_km_per_s": 2.62, "mean_sound_speed_km_per_s": 2.92, "debye_temperature_K": 302, "minimum_lattice_thermal_conductivity_W_per_m_K": 0.67}, "ground_state": {"method": "r²SCAN", "program": "dft", "energy_above_hull_meV_per_atom": 3, "magnetic_order": "none"}, "notes_on_the_results": {"notes": ["The remaining notes are on the crystal's structure and ground state.", "At its size, the gap in r²SCAN is typically 20 to 40% too narrow, by our tests, and can be under half the real one."]}, "run_times": {"this_property": ["r²SCAN relaxation in a fixed cell for the elastic constants, 9 runs (8 atoms, 294 k-points): from 19 s (2 steps) to 43 s (5 steps) on 16 vCPUs (AMD EPYC), summing to 4.6 min."]}}